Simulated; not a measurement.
{"formula": "Cr6GaAl", "space_group": "Pm-3", "property": "magnetic ordering temperature, exchange couplings and magnons", "method": {"name": "r²SCAN linear response, with a classical Monte Carlo", "program": "The DFT code and UppASD 6.0.2"}, "notes": ["The spins are turned slightly, with all the electrons free to relax, and the energy is mapped on E = −Σ J e·e over pairs of unit vectors, so a positive J favours parallel spins.", "The Curie–Weiss temperature is much rougher than an ordering temperature, and can have the wrong sign where couplings compete.", "A coupling's neighbours are the number of such pairs that an atom of its first site has, on average.", "The remaining notes are on the crystal's structure and ground state.", "r²SCAN puts the magnetic metals Cr, Fe and Co too low in energy beside many of their compounds, so one that has been made can seem unstable, most of all where that element is among its competing phases.", "r²SCAN can give a metal moments that are too large, or that the real one lacks, and can choose the wrong order.", "r²SCAN's large moments on Cr made several metals' volumes over 5% too large in our tests."], "caution": "Some of these results are doubtful; see the notes after them.", "structure": {"cell": {"a": 4.869}, "sites": [["Cr", "6f", 0.2503, 0, 0.5], ["Ga", "1a", 0, 0, 0], ["Al", "1b", 0.5, 0.5, 0.5]], "relaxed_in": "r²SCAN", "starting_structure": "a guess, made by putting other elements into another crystal's structure, and relaxing or resizing it with learned potentials"}, "values": {"neel_temperature_K": 893, "mean_field_temperature_K": 2050, "curie_weiss_temperature_K": -3410, "model_keeps_the_order": true, "magnon_bandwidth_meV": 513, "fastest_magnon_speed_km_per_s": 120, "mean_spins_with_what_they_induce_μB": {"Cr": 3.14}, "chief_couplings": [{"pair": "Cr–Cr", "distance_Å": 2.43, "neighbours": 2, "spins": "opposed", "J_meV": -225.6}, {"pair": "Cr–Cr", "distance_Å": 2.98, "neighbours": 4, "spins": "opposed", "J_meV": -77.3}, {"pair": "Cr–Cr", "distance_Å": 2.98, "neighbours": 2, "spins": "parallel", "J_meV": -40.8}, {"pair": "Cr–Cr", "distance_Å": 2.98, "neighbours": 2, "spins": "parallel", "J_meV": -6.2}, {"pair": "Cr–Cr", "distance_Å": 4.55, "neighbours": 16, "spins": "half opposed", "J_meV": {"from": -3.3, "to": 1.3}}, {"pair": "Cr–Cr", "distance_Å": 5.44, "neighbours": 2, "spins": "opposed", "J_meV": -16.0}, {"pair": "Cr–Cr", "distance_Å": 5.44, "neighbours": 6, "spins": "opposed", "J_meV": -3.5}, {"pair": "Cr–Cr", "distance_Å": 5.71, "neighbours": 2, "spins": "parallel", "J_meV": -6.1}, {"pair": "Cr–Cr", "distance_Å": 5.71, "neighbours": 4, "spins": "opposed", "J_meV": -2.6}, {"pair": "Cr–Cr", "distance_Å": 5.71, "neighbours": 2, "spins": "parallel", "J_meV": -0.9}, {"pair": "Cr–Cr", "distance_Å": 6.67, "neighbours": 16, "spins": "half opposed", "J_meV": {"from": 1.0, "to": 4.0}}]}, "ground_state": {"method": "r²SCAN", "program": "dft", "energy_above_hull_meV_per_atom": 106, "magnetic_order": "antiferromagnetic"}, "notes_on_the_results": {"notes": ["The state that began with all its spins parallel has lost its moments, and lies 179 meV per spin above this order in r²SCAN, which is far less than parallel spins do in the model. So its spins don't follow the model, and none of these values can be relied on.", "In this calculation it is a metal.", "All of one atom's couplings add up to: Cr +726 meV. In such a sum each counts as positive where it favours this order. The model fades them out between 12 and 24 Å, and each sum is of the faded ones, though the chief couplings are given whole. Pairs that the crystal's symmetry relates have different couplings in this order, which no Heisenberg model on a rigid lattice would give. One cause may be that the order strains the cell, so that the pairs' lengths differ from those listed by up to 0.15 Å. The couplings are therefore averaged for all but the magnons, and then add up to: Cr +531 meV. In the model, parallel spins lie 706 meV per spin above this order, with the structure held.", "In the model this order is stable against every small turn, so no spiral, canting or other order lies lower.", "Couplings that oppose this order cancel 35% of those that favour it. The Monte Carlo's figure is sensitive to errors in that share.", "The magnons are from linear spin-wave theory without anisotropy. The higher magnons would be broadened by the electrons' spin flips.", "The response is on a k-mesh of 686 points, with a smearing of 0.1 eV.", "A metal's distant couplings converge slowly. In our test on 142 metals of up to 16 atoms, by the force theorem, a k-mesh 1.5 times as fine, with the couplings faded out by 36 Å, changed the mean-field temperature by a median 1%. It changed those stiffnesses and magnon speeds that we would give as values by a median 3%, and one in ten by over 14%, and it reversed the order's stability against small turns in 9 of the metals.", "The remaining notes are on the crystal's structure and ground state.", "In its magnetic order, a distortion strains the crystal by up to 0.4% and shifts atoms by up to 0.09 Å, which is averaged out in the structure that is given."]}, "run_times": {"this_property": ["r²SCAN single point (8 atoms, 128 k-points, spin-polarised, light settings): 10 s on 4 vCPUs (AMD EPYC).", "r²SCAN single point with exchange couplings (8 atoms, 686 k-points, spin-polarised): 12 min on 8 vCPUs (Intel Xeon).", "UppASD, classical Heisenberg Monte Carlo temperature scan with the model's ground state and spin waves (6 spins and 8,952 couplings per cell, supercells of some thousands of spins): 9.9 min on 4 vCPUs (AMD EPYC).", "Together these used 2.3 vCPU-hours."]}}